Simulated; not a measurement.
{"formula": "C26H30N2NiO4P2S4", "space_group": "P-1", "property": "magnetic ground state among collinear orders", "method": {"name": "r²SCAN+rVV10", "program": "dft", "known_error": "On insulators without a U in our tests, it told rightly whether a magnet has a net moment or is an antiferromagnet in 124 of 135, missed measured ordered moments by 0.4 μB on average, and gave an order to 9 of 22 that really have none. Its competing phases and elements may have used any of our builds. Put on one zero, their energies agreed within 0.13 meV per atom in nine of ten, but about one magnetic run in fifty ended in another state."}, "notes": ["The moments are spins alone, and a site's is that within a sphere whose radius is about 0.4 of its atom's shortest bond.", "A label such as S1 counts that element's sites, in the structure's order.", "Without a U, the gap in r²SCAN+rVV10 of a compound with moments on an open d shell can be several times too narrow."], "caution": "Some of these results are doubtful; see the notes after them.", "structure": {"cell": {"a": 6.851, "b": 9.104, "c": 12.165, "alpha": 76.25, "beta": 75.37, "gamma": 82.26}, "sites": [["N", "2i", 0.1109, 0.1753, 0.045], ["H", "2i", -0.0022, 0.0976, 0.3282], ["H", "2i", 0.0595, 0.5133, 0.8454], ["H", "2i", 0.0569, 0.5523, 0.3917], ["H", "2i", 0.079, 0.7001, 0.5324], ["H", "2i", 0.1333, 0.9773, 0.4285], ["H", "2i", 0.1746, 0.7245, 0.9029], ["H", "2i", 0.2238, 0.9852, 0.2768], ["H", "2i", 0.3102, 0.498, 0.1337], ["H", "2i", 0.2905, 0.2626, 0.4524], ["H", "2i", 0.3976, 0.0734, 0.4543], ["H", "2i", 0.4077, 0.0947, -0.0048], ["H", "2i", 0.4596, 0.2837, 0.7549], ["H", "2i", 0.4322, 0.2085, 0.32], ["H", "2i", 0.4094, 0.4651, 0.3163], ["H", "2i", 0.4506, 0.7055, 0.9488], ["Ni", "1a", 0, 0, 0], ["C", "2i", 0.0154, 0.716, 0.9115], ["C", "2i", 0.0496, 0.4008, 0.1216], ["C", "2i", 0.0857, 0.4667, 0.624], ["C", "2i", 0.0888, 0.9904, 0.3468], ["C", "2i", 0.1592, 0.6082, 0.5824], ["C", "2i", 0.1925, 0.3479, 0.6868], ["C", "2i", 0.2555, 0.4065, 0.1096], ["C", "2i", 0.3093, 0.1819, 0.0328], ["C", "2i", 0.3408, 0.635, 0.6046], ["C", "2i", 0.3748, 0.3747, 0.7069], ["C", "2i", 0.3873, 0.2949, 0.0641], ["C", "2i", 0.4187, 0.1917, 0.4136], ["C", "2i", 0.449, 0.5173, 0.6667], ["P", "2i", 0.0824, 0.1705, 0.7507], ["O", "2i", 0.0305, 0.1347, 0.6381], ["O", "2i", 0.3986, 0.7775, 0.5633], ["S", "2i", 0.1759, 0.8076, 0.1303], ["S", "2i", 0.2762, 0.0143, 0.8192]], "relaxed_in": "r²SCAN+rVV10", "starting_structure": "a measured one from the Crystallography Open Database"}, "values": {"magnetic_order": "ferromagnetic", "kind_of_order_is_decided_in_this_method": false, "net_moment_μB_per_formula_unit": 2.0, "magnetisation_T": 0.033, "site_moments_μB": {"N": 0.03, "Ni": 1.49, "S1": 0.05, "S2": 0.05}, "list_of_orders": [{"order": "spins opposed in all of the Ni–Ni pairs at 6.85 Å, all at 9.10 Å and all at 12.17 Å", "energy_meV_per_magnetic_atom": -0.4}, {"order": "spins opposed in all of the Ni–Ni pairs at 6.85 Å, all at 9.10 Å and none at 12.17 Å", "energy_meV_per_magnetic_atom": -0.4}, {"order": "spins opposed in all of the Ni–Ni pairs at 6.85 Å, none at 9.10 Å and none at 12.17 Å", "energy_meV_per_magnetic_atom": -0.4}, {"order": "spins opposed in all of the Ni–Ni pairs at 6.85 Å, none at 9.10 Å and all at 12.17 Å", "energy_meV_per_magnetic_atom": -0.3}, {"order": "parallel spins", "energy_meV_per_magnetic_atom": 0}]}, "ground_state": {"method": "r²SCAN+rVV10", "program": "dft", "energy_above_hull_meV_per_atom": 207}, "notes_on_the_results": {"notes": ["By their coarse meshes of k-points, the list's energies can be several meV off.", "The lowest orders that were compared lie within 1 meV per magnetic atom of each other, so in this method the crystal would order only below about 10 K, if at all, unless other pairs of spins couple more strongly.", "Its volume ends 6% smaller than in the measured structure from which it began. The calculation leaves out thermal and zero-point expansion.", "The magnetic order is undecided, since the lowest states are too close to rank with confidence. One of them has opposed spins and no net moment, and the values are for another.", "No state is clearly lower than this one, of those found from nine collinear starts. The list's distances and energies, per Ni, are from rougher runs with fewer k-points, on the structure relaxed from parallel spins. With the full k-points, and relaxed only where that promised a gain, the best other state lies 0.4 meV per Ni lower. That is so slight that parallel spins are shown by convention. The gap depends on the order: in r²SCAN+rVV10 and on the same k-points, another state, with opposed spins and no net moment, has a gap that is 0.05 eV wider. The list leaves out further states, from 0.0 up.", "Other spin states of Ni were relaxed from the one that is given, of a net 2 μB per Ni, with any net moment held. They kept its symmetry, so another distortion could lower them. The state without spin polarisation lies 553 meV per Ni higher."]}}